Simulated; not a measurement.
{"material": "Co₂Si on AlAs(001)", "family": "semiconductors under one contact", "design": {"semiconductor": "AlAs", "face": "(001)", "contact": "Co2Si"}, "name": "Co₂Si on AlAs(001)", "semiconductor": "AlAs", "semiconductor_face": "(001)", "contact": "Co2Si", "contact_structure": "Co₂Si type", "contact_space_group": "Pnma", "spin": "parallel moments", "terminating_element": null, "segregated_element": null, "method": "Periodic cells of alternating semiconductor and contact, each with two interfaces and its own orientation of the contact, which takes the strain. The learned potential PET-MAD chose each cell's endings and arrangement. Our DFT code then relaxed all but the semiconductor's middle in r²SCAN (PAW, 480 eV). A barrier joins r²SCAN's Fermi level to the bulk's HSE06 band edges through the electrostatic potential in that middle, with spin–orbit coupling in the valence edge. It and the interface energy are means of the cell's two interfaces. The interface energy is against the bulk semiconductor and the strained contact, whose strain energy is the learned potential's, at the chemical potentials given, which are in the middle of any range that is left free, and against the pure element for any added atoms. That with no reservoir has each cell at the potentials that favour it least, of those that the two crystals allow. A relaxation has settled once its forces are under 0.12 eV/Å and the next step promises under 0.03 eV, or once they are under 0.35 eV/Å and two steps have gained under 0.03 eV.", "check_against_measurements": {"summary": "The calculated electron barriers were compared with 84 published values, for cleanly laid metals and a few silicides on 16 semiconductors, and their difference between two semiconductors under one contact was 0.42 eV off (root mean square), or 0.38 eV without two partly finished cases. Diamond, SiC, GaN and ZnO were then set aside, as their barriers had been 0.6 to 1.2 eV off in separate checks of changing the contact, and on the other eleven it was 0.30 eV off, against 0.58 eV for predicting none, with barriers that were 0.16 eV too low on average, and nearly 0.4 eV on ZnS, ZnTe and CdTe. The difference between two contacts on one III–V crystal was worse than predicting none, and so was that between two nitrides or other such compounds on Si or Ge. On Ge, counting a later comparison, six of the seven contacts that were calculated under 0.35 eV measure 0.49 to 0.60. The ordered alloys, InAs, GaSb, AlSb, AlP, BP, BAs, BeTe, CdSe, the polar faces of CdS, compound contacts on any of these but Si and Ge, hole barriers, interface energies and the effect of changing the face are unchecked.", "properties": {"electron barrier": {"bar": "missed, with an error in a change of 0.42 eV, against a bar of 0.40 and 1.50 for predicting no change, once two partly finished cases are counted", "least_change_taken_as_resolved": "0.45 eV"}}, "failed": {"a barrier's change between two contacts on one III–V crystal": "an error in a change of 0.22 eV, against a bar of 0.40 and 0.17 for predicting no change", "a barrier's change between two nitrides or other such compounds on Si or Ge": "an error in a change of 0.36 eV, against a bar of 0.40 and 0.26 for predicting no change"}}, "notes": ["arsenic's chemical potential is against its layers as r²SCAN relaxed them, which lie much further apart than in grey arsenic", "every interface is clean and at 0 K; the search lets the outer 3 to 4 Å of each crystal mix, which for a reactive metal can take up most or all of the contact, as that may be only 11 Å thick", "the search is short and can miss the lowest arrangement, and the barriers have no image lowering or band bending", "the k-mesh is shifted to leave out the zone's centre, so states at a band's very edge aren't sampled; a negative barrier means that the Fermi level lies in the band, and its size is rough", "VASP supplied the band edges' small steps from the k-mesh to the true extrema, and the spin–orbit shift", "the learned potential has no spin; in r²SCAN the moments were set parallel and no other order was tried, though the real crystal may be antiferromagnetic or nonmagnetic"], "caution": "Some of these results are doubtful; see the notes after them.", "electron_barrier_eV": 1.02, "hole_barrier_eV": 0.97, "hse06_band_gap_eV": 1.99, "interface_energy_J_per_m2": 1.57, "interface_energy_with_no_reservoir_J_per_m2": 1.92, "values_are": "means over the cells", "cells_without_a_result": 0, "barrier_standard_error_eV": 0.12, "barrier_standard_error_is": "from these cells' scatter", "chemical_potentials_against_the_elements_eV": {"Al": -0.63, "As": -0.63, "Co": -0.25, "Si": -0.5}, "cells": [{"contact_face": "(001)", "contact_strains_percent": [6.1, -1.5], "area_angstrom2": 112.8, "formula": "Al72As64Co95Si48", "electron_barrier_eV": 0.98, "hole_barrier_eV": 1.01, "interface_energy_J_per_m2": 1.32, "rough_electron_barriers_at_the_semiconductors_upper_and_lower_faces_from_the_field_in_its_middle_eV": [0.87, 1.1], "k_mesh": [4, 2, 1], "largest_force_eV_per_angstrom": 0.13, "relaxation_settled": false, "thickest_mixed_layer_angstrom": 0.0, "contact_atoms": 143, "contact_atoms_over_3.6_angstrom_from_the_semiconductors": 86, "structure_from_the_learned_potential": {"lattice_angstrom": [[4.014, 8.028, 0.0], [-12.041, 4.014, 0.0], [-0.942, 2.135, 40.396]], "species": ["Co", "Co", "Co", "Co", "Co", "Co", "Si", "Si", "Si", "Si", "Si", "Si", "Co", "Co", "Co", "Co", "Co", "Co", "Co", "Co", "Co", "Co", "Co", "Co", "Si", "Si", "Si", "Si", "Si", "Si", "Co", "Co", "Co", "Co", "Co", "Co", "Al", "Al", "Al", "Al", "Al", "Al", "As", "Al", "As", "Al", "As", "As", "As", "As", "As", "As", "Al", "Al", "Al", "Al", "Al", "Al", "Al", "As", "As", "As", "As", "As", "As", "As", "Al", "Al", "Al", "Al", "Al", "Al", "Al", "As", "As", "As", "As", "As", "As", "As", "Al", "Al", "Al", "Al", "Al", "Al", "Al", "As", "As", "As", "As", "As", "As", "As", "Al", "Al", "Al", "Al", "Al", "Al", "Al", "As", "As", "As", "As", "As", "As", "As", "Al", "Al", "Al", "Al", "Al", "Al", "Al", "As", "As", "As", "As", "As", "As", "As", "Al", "Al", "Al", "Al", "Al", "Al", "Al", "As", "As", "As", "As", "As", "As", "As", "Al", "Al", "Al", "Al", "Al", "Al", "Al", "As", "As", "As", "As", "As", "As", "As", "Al", "Al", "Al", "Al", "Al", "Al", "Al", "As", "As", "As", "As", "As", "As", "As", "Al", "Al", "Al", "Al", "Al", "Al", "Al", "Al", "Co", "Co", "Co", "Co", "Co", "Si", "Co", "Si", "Si", "Co", "Si", "Si", "Si", "Co", "Co", "Co", "Co", "Co", "Co", "Co", "Co", "Co", "Co", "Si", "Si", "Si", "Si", "Si", "Si", "Co", "Co", "Co", "Co", "Co", "Co", "Co", "Co", "Co", "Co", "Co", "Co", "Si", "Si", "Si", "Si", "Si", "Si", "Co", "Co", "Co", "Co", "Co", "Co", "Co", "Co", "Co", "Co", "Co", "Co", "Si", "Si", "Si", "Si", "Si", "Si", "Co", "Co", "Co", "Co", "Co", "Co", "Co", "Co", "Co", "Co", "Co", "Co", "Si", "Si", "Si", "Si", "Si", "Si", "Co", "Co", "Co", "Co", "Co", "Co", "Co", "Co", "Co", "Co", "Co", "Co", "Si", "Si", "Si", "Si", "Si", "Si", "Co", "Co", "Co", "Co", "Co", "Co"], "cartesian_positions_angstrom": [[-4.533, 7.68, -16.742], [-7.216, 11.671, -16.738], [-1.844, 3.666, -16.698], [-1.153, 9.693, -16.7], [-7.875, 5.66, -16.732], [1.493, 5.667, -16.687], [-10.156, 5.592, -15.967], [-0.775, 5.63, -15.919], [-6.791, 7.554, -15.893], [-3.424, 9.554, -15.887], [2.576, 7.558, -15.853], [-4.06, 3.559, -15.855], [-8.709, 3.419, -15.773], [0.655, 3.455, -15.673], [-5.337, 5.469, -15.673], [-2.003, 7.529, -15.647], [-8.057, 9.476, -15.647], [-2.714, 1.448, -15.619], [-6.099, 3.088, -14.775], [-0.109, 1.046, -14.722], [-2.76, 5.137, -14.698], [-8.831, 7.128, -14.711], [-5.472, 9.081, -14.712], [0.564, 7.158, -14.655], [-4.043, 7.072, -14.648], [-7.367, 4.983, -14.653], [-6.729, 11.045, -14.636], [-1.351, 2.991, -14.606], [1.97, 5.028, -14.577], [-0.744, 9.182, -14.495], [-9.627, 4.854, -13.883], [-0.271, 4.878, -13.804], [-2.95, 8.889, -13.699], [-6.346, 6.781, -13.687], [-3.462, 2.918, -13.591], [3.027, 6.826, -13.593], [-8.302, 2.917, -13.454], [-7.568, 8.774, -13.377], [-4.964, 4.702, -13.359], [-2.267, 0.796, -13.283], [1.002, 2.835, -13.294], [-1.605, 6.962, -13.283], [-8.382, 6.238, -12.529], [-4.842, 8.2, -12.476], [-2.125, 4.547, -12.464], [-11.471, 4.312, -12.443], [0.961, 6.278, -12.399], [-3.681, 1.864, -11.447], [-7.891, 10.106, -11.354], [-5.093, 6.057, -11.313], [-3.747, 10.049, -11.288], [0.422, 2.18, -10.952], [-2.669, 5.906, -10.288], [2.113, 6.079, -10.006], [-1.703, 9.948, -9.967], [-1.819, 2.108, -9.904], [-5.871, 10.042, -9.884], [-9.491, 6.078, -9.711], [-6.817, 5.962, -9.616], [-2.026, 7.864, -8.724], [-2.077, 4.131, -8.579], [2.019, 8.059, -8.569], [-6.009, 3.906, -8.48], [2.027, 4.153, -8.48], [-6.073, 8.048, -8.46], [-9.964, 3.984, -8.441], [-0.033, 7.964, -7.184], [-3.987, 7.987, -7.16], [-0.044, 4.093, -7.15], [-8.022, 12.057, -7.106], [-4.018, 4.004, -7.073], [-7.986, 3.916, -7.02], [-8.036, 8.129, -7.016], [-0.014, 2.054, -5.73], [-0.002, 6.037, -5.676], [-8.023, 6.021, -5.7], [-8.028, 10.105, -5.621], [-4.026, 1.953, -5.721], [-4.007, 6.018, -5.682], [-4.004, 9.944, -5.649], [-6.021, 10.034, -4.257], [-10.034, 6.021, -4.257], [-6.021, 2.007, -4.257], [-6.021, 6.021, -4.257], [2.007, 6.021, -4.257], [-2.007, 2.007, -4.257], [-2.007, 6.021, -4.257], [-10.034, 4.014, -2.838], [2.007, 4.014, -2.838], [-6.021, 4.014, -2.838], [-6.021, 8.028, -2.838], [2.007, 8.028, -2.838], [-2.007, 4.014, -2.838], [-2.007, 8.028, -2.838], [-4.014, 8.028, -1.419], [-8.028, 4.014, -1.419], [0.0, 8.028, -1.419], [-4.014, 4.014, -1.419], [-8.028, 8.028, -1.419], [0.0, 0.0, -1.419], [0.0, 4.014, -1.419], [-4.014, 10.034, 0.0], [-8.028, 6.021, 0.0], [-4.014, 2.007, 0.0], [-4.014, 6.021, 0.0], [-8.028, 10.034, 0.0], [0.0, 2.007, 0.0], [0.0, 6.021, 0.0], [-2.007, 6.021, 1.419], [-6.021, 2.007, 1.419], [2.007, 6.021, 1.419], [-2.007, 2.007, 1.419], [-6.021, 6.021, 1.419], [-6.021, 10.034, 1.419], [-10.034, 6.021, 1.419], [-2.007, 8.028, 2.838], [-6.021, 4.014, 2.838], [2.007, 8.028, 2.838], [-2.007, 4.014, 2.838], [-6.021, 8.028, 2.838], [-10.034, 4.014, 2.838], [2.007, 4.014, 2.838], [0.0, 4.014, 4.257], [0.0, 8.028, 4.257], [-8.028, 8.028, 4.257], [0.0, 0.0, 4.257], [-4.014, 4.014, 4.257], [-4.014, 8.028, 4.257], [-8.028, 4.014, 4.257], [0.018, 6.035, 5.674], [-4.085, 2.006, 5.673], [-7.98, 10.04, 5.702], [0.047, 1.984, 5.689], [-4.058, 6.032, 5.71], [-4.042, 10.025, 5.678], [-7.99, 6.02, 5.676], [-2.031, 1.969, 6.98], [-2.011, 6.111, 7.041], [2.041, 5.994, 7.068], [-9.956, 5.958, 7.111], [-6.097, 2.056, 7.122], [-5.987, 10.03, 7.174], [-6.054, 6.028, 7.191], [-2.04, 4.027, 8.281], [2.057, 8.017, 8.46], [-9.983, 7.98, 8.484], [-2.062, 8.095, 8.574], [-6.058, 8.044, 8.64], [-6.213, 4.005, 8.639], [-9.814, 4.0, 8.642], [-4.039, 4.04, 9.667], [-0.06, 3.794, 9.663], [-11.913, 4.079, 9.795], [0.035, 8.099, 9.861], [-8.095, 8.007, 10.069], [-4.052, 8.123, 10.08], [-8.018, 4.037, 10.502], [-0.279, 5.852, 11.015], [-3.53, 2.147, 11.156], [-4.129, 5.955, 11.174], [-8.156, 10.162, 11.223], [0.039, 1.961, 11.269], [-4.065, 9.825, 11.923], [-7.99, 6.328, 11.942], [-2.14, 4.697, 12.302], [1.672, 6.41, 12.312], [-5.566, 2.416, 12.363], [-1.673, 1.05, 13.032], [-10.511, 6.814, 13.058], [-7.084, 8.993, 13.118], [-1.218, 7.063, 13.265], [-4.573, 4.858, 13.3], [-5.992, 6.842, 13.329], [0.097, 5.031, 13.449], [-3.214, 2.929, 13.473], [-8.527, 10.993, 13.561], [-2.611, 8.951, 13.67], [-3.739, 7.159, 14.329], [-5.036, 9.298, 14.309], [-1.02, 3.203, 14.35], [2.381, 5.119, 14.37], [-8.401, 7.153, 14.353], [-6.369, 11.253, 14.381], [-0.364, 9.196, 14.436], [-6.941, 5.102, 14.411], [0.974, 7.307, 14.476], [-5.686, 3.208, 14.583], [-2.385, 5.242, 14.596], [0.291, 1.194, 14.585], [1.047, 3.551, 15.345], [-8.347, 3.616, 15.368], [-2.308, 1.598, 15.448], [-7.616, 9.548, 15.444], [-4.966, 5.626, 15.494], [-1.655, 7.601, 15.564], [-6.316, 7.678, 15.529], [-9.709, 5.659, 15.608], [-0.318, 5.714, 15.648], [-3.688, 3.678, 15.712], [2.96, 7.715, 15.692], [-3.084, 9.777, 15.727], [-4.12, 7.815, 16.475], [-7.499, 5.809, 16.447], [1.892, 5.787, 16.462], [-1.426, 3.802, 16.502], [-4.806, 1.787, 16.555], [-10.817, 3.782, 16.507], [-0.106, 1.781, 16.9], [-6.137, 3.801, 16.92], [0.581, 7.809, 16.91], [-8.826, 7.78, 16.821], [-5.435, 9.805, 16.828], [-2.783, 5.8, 16.957], [0.989, 3.707, 17.672], [-5.023, 5.712, 17.771], [-2.342, 1.698, 17.732], [-7.702, 9.711, 17.706], [-8.38, 3.703, 17.672], [-1.671, 7.728, 17.799], [-9.691, 5.595, 17.901], [-3.648, 3.589, 17.967], [3.038, 7.592, 17.936], [-6.351, 7.61, 17.858], [-2.998, 9.615, 17.952], [-0.309, 5.606, 17.933], [-0.974, 3.206, 18.859], [-7.03, 5.226, 18.832], [-0.291, 9.229, 18.887], [2.361, 5.201, 18.823], [-6.323, 11.216, 18.834], [-3.672, 7.241, 18.866], [0.389, 1.074, 19.036], [-5.635, 3.096, 19.062], [1.061, 7.101, 19.061], [-8.326, 7.12, 18.996], [-4.998, 9.123, 19.012], [-2.279, 5.097, 19.077], [1.476, 3.017, 19.831], [-4.543, 5.027, 19.888], [-1.862, 1.012, 19.876], [-7.223, 9.031, 19.842], [-7.89, 3.023, 19.849], [-1.192, 7.028, 19.892], [-9.228, 5.017, 20.27], [-3.202, 3.019, 20.333], [3.48, 7.023, 20.3], [-5.883, 7.037, 20.274], [-2.526, 9.048, 20.314], [0.14, 5.02, 20.301], [-0.964, 3.087, 21.134], [-6.968, 5.102, 21.107], [-0.29, 9.122, 21.156], [2.388, 5.096, 21.104], [-6.306, 11.115, 21.115], [-3.631, 7.112, 21.132], [0.352, 1.193, 21.302], [-5.662, 3.213, 21.337], [1.02, 7.228, 21.33], [-8.336, 7.218, 21.286], [-4.985, 9.228, 21.3], [-2.324, 5.216, 21.339], [1.03, 3.571, 22.202], [-4.997, 5.613, 22.252], [-2.325, 1.579, 22.264], [-7.678, 9.594, 22.228], [-8.334, 3.593, 22.23], [-1.647, 7.597, 22.243], [-9.698, 5.696, 22.385], [-3.69, 3.711, 22.48], [3.006, 7.711, 22.447], [-6.351, 7.713, 22.425], [-3.009, 9.728, 22.455], [-0.338, 5.701, 22.446], [-1.44, 3.786, 23.284], [-7.449, 5.801, 23.252], [-4.782, 1.783, 23.308], [1.9, 5.79, 23.261], [-10.821, 3.771, 23.254], [-4.098, 7.817, 23.282]]}, "structure_relaxed_in_r2scan": {"lattice_angstrom": [[4.014, 8.028, 0.0], [-12.041, 4.014, 0.0], [-0.953, 2.147, 40.432]], "species": ["Co", "Co", "Co", "Co", "Co", "Co", "Si", "Si", "Si", "Si", "Si", "Si", "Co", "Co", "Co", "Co", "Co", "Co", "Co", "Co", "Co", "Co", "Co", "Co", "Si", "Si", "Si", "Si", "Si", "Si", "Co", "Co", "Co", "Co", "Co", "Co", "Al", "Al", "Al", "Al", "Al", "Al", "As", "Al", "As", "Al", "As", "As", "As", "As", "As", "As", "Al", "Al", "Al", "Al", "Al", "Al", "Al", "As", "As", "As", "As", "As", "As", "As", "Al", "Al", "Al", "Al", "Al", "Al", "Al", "As", "As", "As", "As", "As", "As", "As", "Al", "Al", "Al", "Al", "Al", "Al", "Al", "As", "As", "As", "As", "As", "As", "As", "Al", "Al", "Al", "Al", "Al", "Al", "Al", "As", "As", "As", "As", "As", "As", "As", "Al", "Al", "Al", "Al", "Al", "Al", "Al", "As", "As", "As", "As", "As", "As", "As", "Al", "Al", "Al", "Al", "Al", "Al", "Al", "As", "As", "As", "As", "As", "As", "As", "Al", "Al", "Al", "Al", "Al", "Al", "Al", "As", "As", "As", "As", "As", "As", "As", "Al", "Al", "Al", "Al", "Al", "Al", "Al", "As", "As", "As", "As", "As", "As", "As", "Al", "Al", "Al", "Al", "Al", "Al", "Al", "Al", "Co", "Co", "Co", "Co", "Co", "Si", "Co", "Si", "Si", "Co", "Si", "Si", "Si", "Co", "Co", "Co", "Co", "Co", "Co", "Co", "Co", "Co", "Co", "Si", "Si", "Si", "Si", "Si", "Si", "Co", "Co", "Co", "Co", "Co", "Co", "Co", "Co", "Co", "Co", "Co", "Co", "Si", "Si", "Si", "Si", "Si", "Si", "Co", "Co", "Co", "Co", "Co", "Co", "Co", "Co", "Co", "Co", "Co", "Co", "Si", "Si", "Si", "Si", "Si", "Si", "Co", "Co", "Co", "Co", "Co", "Co", "Co", "Co", "Co", "Co", "Co", "Co", "Si", "Si", "Si", "Si", "Si", "Si", "Co", "Co", "Co", "Co", "Co", "Co", "Co", "Co", "Co", "Co", "Co", "Co", "Si", "Si", "Si", "Si", "Si", "Si", "Co", "Co", "Co", "Co", "Co", "Co"], "cartesian_positions_angstrom": [[-4.535, 7.673, -16.778], [-7.206, 11.676, -16.764], [-1.855, 3.658, -16.726], [-1.151, 9.689, -16.735], [-7.875, 5.652, -16.764], [1.502, 5.668, -16.715], [-10.182, 5.612, -15.966], [-0.799, 5.643, -15.922], [-6.795, 7.581, -15.907], [-3.43, 9.557, -15.875], [2.586, 7.57, -15.847], [-4.083, 3.551, -15.845], [-8.706, 3.412, -15.774], [0.629, 3.469, -15.686], [-5.342, 5.46, -15.68], [-2.034, 7.54, -15.652], [-8.079, 9.49, -15.638], [-2.723, 1.454, -15.616], [-6.104, 3.087, -14.765], [-0.11, 1.049, -14.704], [-2.773, 5.128, -14.682], [-8.832, 7.139, -14.733], [-5.463, 9.094, -14.696], [0.579, 7.151, -14.66], [-4.056, 7.069, -14.642], [-7.379, 4.984, -14.641], [-6.727, 11.045, -14.627], [-1.356, 2.988, -14.592], [1.946, 5.033, -14.557], [-0.76, 9.192, -14.507], [-9.641, 4.874, -13.892], [-0.285, 4.885, -13.806], [-2.949, 8.881, -13.693], [-6.342, 6.794, -13.737], [-3.464, 2.915, -13.57], [3.007, 6.818, -13.565], [-8.303, 2.931, -13.442], [-7.566, 8.77, -13.374], [-4.993, 4.7, -13.341], [-2.24, 0.809, -13.289], [1.005, 2.851, -13.296], [-1.603, 6.959, -13.318], [-8.37, 6.278, -12.558], [-4.851, 8.185, -12.456], [-2.126, 4.544, -12.45], [-11.476, 4.314, -12.433], [0.908, 6.329, -12.398], [-3.667, 1.825, -11.438], [-7.869, 10.095, -11.342], [-5.042, 6.04, -11.266], [-3.772, 10.051, -11.273], [0.457, 2.19, -10.955], [-2.677, 5.882, -10.229], [2.134, 6.09, -10.006], [-1.714, 9.954, -9.979], [-1.798, 2.109, -9.91], [-5.863, 10.053, -9.871], [-9.46, 6.055, -9.68], [-6.806, 5.982, -9.596], [-2.016, 7.866, -8.716], [-2.06, 4.116, -8.554], [2.026, 8.067, -8.565], [-6.009, 3.899, -8.475], [2.027, 4.154, -8.487], [-6.061, 8.06, -8.442], [-9.973, 3.983, -8.417], [-0.025, 7.969, -7.185], [-3.983, 7.988, -7.151], [-0.026, 4.095, -7.141], [-8.024, 12.05, -7.098], [-4.018, 3.996, -7.077], [-7.983, 3.912, -7.02], [-8.037, 8.137, -7.021], [-0.01, 2.054, -5.718], [-0.0, 6.041, -5.669], [-8.023, 6.024, -5.696], [-8.031, 10.105, -5.612], [-4.021, 1.954, -5.71], [-4.008, 6.011, -5.679], [-4.001, 9.946, -5.64], [-6.021, 10.034, -4.257], [-10.034, 6.021, -4.257], [-6.021, 2.007, -4.257], [-6.021, 6.021, -4.257], [2.007, 6.021, -4.257], [-2.007, 2.007, -4.257], [-2.007, 6.021, -4.257], [-10.034, 4.014, -2.838], [2.007, 4.014, -2.838], [-6.021, 4.014, -2.838], [-6.021, 8.028, -2.838], [2.007, 8.028, -2.838], [-2.007, 4.014, -2.838], [-2.007, 8.028, -2.838], [-4.014, 8.028, -1.419], [-8.028, 4.014, -1.419], [0.0, 8.028, -1.419], [-4.014, 4.014, -1.419], [-8.028, 8.028, -1.419], [0.0, 0.0, -1.419], [0.0, 4.014, -1.419], [-4.014, 10.034, 0.0], [-8.028, 6.021, 0.0], [-4.014, 2.007, 0.0], [-4.014, 6.021, 0.0], [-8.028, 10.034, 0.0], [0.0, 2.007, 0.0], [0.0, 6.021, 0.0], [-2.007, 6.021, 1.419], [-6.021, 2.007, 1.419], [2.007, 6.021, 1.419], [-2.007, 2.007, 1.419], [-6.021, 6.021, 1.419], [-6.021, 10.034, 1.419], [-10.034, 6.021, 1.419], [-2.007, 8.028, 2.838], [-6.021, 4.014, 2.838], [2.007, 8.028, 2.838], [-2.007, 4.014, 2.838], [-6.021, 8.028, 2.838], [-10.034, 4.014, 2.838], [2.007, 4.014, 2.838], [0.0, 4.014, 4.257], [0.0, 8.028, 4.257], [-8.028, 8.028, 4.257], [0.0, 0.0, 4.257], [-4.014, 4.014, 4.257], [-4.014, 8.028, 4.257], [-8.028, 4.014, 4.257], [0.025, 6.036, 5.666], [-4.084, 2.005, 5.668], [-7.98, 10.041, 5.696], [0.05, 1.984, 5.682], [-4.053, 6.033, 5.702], [-4.044, 10.025, 5.672], [-7.993, 6.021, 5.67], [-2.029, 1.957, 6.981], [-2.0, 6.11, 7.043], [2.042, 6.002, 7.077], [-9.957, 5.953, 7.114], [-6.096, 2.046, 7.123], [-5.991, 10.028, 7.177], [-6.051, 6.035, 7.185], [-2.026, 4.018, 8.262], [2.046, 8.02, 8.471], [-9.98, 7.979, 8.474], [-2.047, 8.089, 8.567], [-6.056, 8.043, 8.638], [-6.208, 4.008, 8.612], [-9.806, 3.997, 8.639], [-4.026, 4.037, 9.638], [-0.054, 3.801, 9.661], [-11.912, 4.092, 9.801], [0.027, 8.102, 9.892], [-8.095, 8.014, 10.068], [-4.038, 8.114, 10.08], [-7.996, 4.026, 10.508], [-0.276, 5.85, 11.008], [-3.53, 2.167, 11.141], [-4.073, 5.932, 11.134], [-8.158, 10.173, 11.218], [0.022, 1.974, 11.282], [-4.048, 9.818, 11.904], [-8.006, 6.331, 11.915], [-2.128, 4.692, 12.29], [1.676, 6.418, 12.294], [-5.577, 2.441, 12.332], [-1.73, 1.04, 13.023], [-10.51, 6.895, 13.02], [-7.079, 8.981, 13.102], [-1.221, 7.073, 13.258], [-4.585, 4.876, 13.267], [-6.006, 6.854, 13.322], [0.109, 5.032, 13.435], [-3.212, 2.945, 13.464], [-8.508, 10.998, 13.564], [-2.592, 8.953, 13.647], [-3.748, 7.179, 14.312], [-5.026, 9.293, 14.27], [-1.04, 3.222, 14.322], [2.376, 5.123, 14.374], [-8.396, 7.117, 14.325], [-6.352, 11.233, 14.37], [-0.368, 9.198, 14.414], [-6.949, 5.099, 14.38], [0.98, 7.304, 14.452], [-5.696, 3.215, 14.559], [-2.392, 5.254, 14.566], [0.281, 1.144, 14.533], [1.02, 3.539, 15.311], [-8.358, 3.649, 15.346], [-2.318, 1.61, 15.419], [-7.61, 9.518, 15.425], [-4.982, 5.638, 15.466], [-1.667, 7.599, 15.553], [-6.302, 7.666, 15.497], [-9.74, 5.671, 15.612], [-0.344, 5.715, 15.624], [-3.71, 3.698, 15.688], [2.924, 7.719, 15.699], [-3.1, 9.799, 15.697], [-4.122, 7.824, 16.49], [-7.493, 5.811, 16.47], [1.867, 5.782, 16.479], [-1.437, 3.798, 16.512], [-4.808, 1.794, 16.562], [-10.819, 3.774, 16.519], [-0.106, 1.77, 16.864], [-6.129, 3.806, 16.906], [0.586, 7.818, 16.884], [-8.85, 7.77, 16.772], [-5.434, 9.811, 16.777], [-2.803, 5.792, 16.931], [0.963, 3.7, 17.661], [-5.034, 5.707, 17.764], [-2.342, 1.692, 17.725], [-7.712, 9.699, 17.709], [-8.381, 3.698, 17.673], [-1.686, 7.722, 17.802], [-9.673, 5.594, 17.91], [-3.635, 3.586, 17.969], [3.061, 7.587, 17.943], [-6.338, 7.62, 17.842], [-2.981, 9.623, 17.949], [-0.306, 5.618, 17.928], [-0.991, 3.196, 18.853], [-7.044, 5.229, 18.827], [-0.298, 9.219, 18.883], [2.348, 5.182, 18.81], [-6.329, 11.206, 18.83], [-3.696, 7.245, 18.861], [0.4, 1.068, 19.04], [-5.622, 3.09, 19.066], [1.074, 7.093, 19.063], [-8.319, 7.127, 18.985], [-4.991, 9.137, 19.0], [-2.269, 5.091, 19.08], [1.474, 3.006, 19.866], [-4.54, 5.019, 19.918], [-1.861, 1.0, 19.91], [-7.218, 9.021, 19.876], [-7.882, 3.017, 19.891], [-1.197, 7.014, 19.925], [-9.235, 5.004, 20.257], [-3.196, 3.012, 20.318], [3.478, 7.009, 20.286], [-5.883, 7.024, 20.247], [-2.518, 9.035, 20.298], [0.14, 5.015, 20.282], [-0.953, 3.092, 21.151], [-6.961, 5.097, 21.126], [-0.283, 9.129, 21.179], [2.394, 5.094, 21.116], [-6.296, 11.116, 21.136], [-3.616, 7.113, 21.152], [0.329, 1.186, 21.328], [-5.668, 3.207, 21.36], [0.999, 7.227, 21.356], [-8.35, 7.21, 21.304], [-4.996, 9.216, 21.317], [-2.344, 5.207, 21.37], [1.048, 3.576, 22.218], [-4.983, 5.623, 22.266], [-2.305, 1.58, 22.279], [-7.663, 9.592, 22.236], [-8.332, 3.606, 22.257], [-1.623, 7.599, 22.263], [-9.711, 5.687, 22.404], [-3.704, 3.706, 22.505], [2.991, 7.7, 22.467], [-6.356, 7.706, 22.438], [-3.018, 9.73, 22.467], [-0.349, 5.693, 22.46], [-1.45, 3.791, 23.333], [-7.448, 5.815, 23.292], [-4.787, 1.784, 23.36], [1.894, 5.794, 23.305], [-10.845, 3.77, 23.307], [-4.092, 7.829, 23.337]]}}, {"contact_face": "(011)", "contact_strains_percent": [1.5, -3.3], "area_angstrom2": 112.8, "formula": "Al62As56Co86Si47", "electron_barrier_eV": 0.84, "hole_barrier_eV": 1.15, "interface_energy_J_per_m2": 1.87, "rough_electron_barriers_at_the_semiconductors_upper_and_lower_faces_from_the_field_in_its_middle_eV": [0.69, 0.99], "depth_of_the_deepest_atom_whose_bonding_differs_from_the_bulks_angstrom": 3.8, "k_mesh": [4, 2, 1], "largest_force_eV_per_angstrom": 0.197, "relaxation_settled": false, "thickest_mixed_layer_angstrom": 0.5, "contact_atoms": 133, "contact_atoms_over_3.6_angstrom_from_the_semiconductors": 81, "structure_from_the_learned_potential": {"lattice_angstrom": [[4.014, 8.028, 0.0], [-12.041, 4.014, 0.0], [-1.033, 2.165, 36.263]], "species": ["Co", "Co", "Co", "Co", "Co", "Co", "Co", "Co", "Co", "Co", "Co", "Co", "Co", "Co", "Co", "Co", "Co", "Co", "Co", "Co", "Si", "Co", "Co", "Co", "Co", "Si", "Si", "Si", "Si", "Si", "Si", "Co", "Si", "Si", "Co", "Si", "Si", "Co", "Co", "Co", "Al", "Co", "Al", "Al", "Al", "Al", "Al", "As", "As", "As", "As", "As", "As", "As", "Al", "Al", "Al", "Al", "Al", "Al", "Al", "As", "As", "As", "As", "As", "As", "As", "Al", "Al", "Al", "Al", "Al", "Al", "Al", "As", "As", "As", "As", "As", "As", "As", "Al", "Al", "Al", "Al", "Al", "Al", "Al", "As", "As", "As", "As", "As", "As", "As", "Al", "Al", "Al", "Al", "Al", "Al", "Al", "As", "As", "As", "As", "As", "As", "As", "Al", "Al", "Al", "Al", "Al", "Al", "Al", "As", "As", "As", "As", "As", "As", "As", "Al", "Al", "Al", "Al", "Al", "Al", "Al", "As", "As", "As", "As", "As", "As", "As", "Al", "Al", "Al", "Al", "Al", "Al", "Al", "As", "As", "As", "As", "As", "As", "As", "Al", "Al", "Al", "Al", "Al", "Al", "Co", "Al", "Co", "Co", "Co", "Co", "Si", "Si", "Si", "Co", "Co", "Co", "Si", "Si", "Si", "Co", "Si", "Si", "Si", "Si", "Si", "Co", "Co", "Co", "Si", "Co", "Co", "Co", "Co", "Co", "Co", "Co", "Co", "Co", "Co", "Co", "Co", "Co", "Co", "Co", "Co", "Co", "Co", "Co", "Co", "Si", "Si", "Si", "Si", "Si", "Si", "Si", "Si", "Si", "Si", "Si", "Si", "Co", "Co", "Co", "Co", "Co", "Co", "Co", "Co", "Co", "Co", "Co", "Co", "Co", "Co", "Co", "Co", "Co", "Co", "Co", "Co", "Co", "Co", "Co", "Co", "Si", "Si", "Si", "Si", "Si", "Si", "Si", "Si", "Si", "Si", "Si", "Si"], "cartesian_positions_angstrom": [[-8.208, 4.711, -17.199], [1.143, 4.69, -17.135], [-2.613, 3.283, -17.14], [-7.919, 11.303, -17.091], [-1.549, 8.674, -17.11], [-5.24, 7.324, -17.074], [-10.669, 5.269, -16.348], [-3.952, 9.266, -16.297], [-1.299, 5.271, -16.234], [0.873, 8.962, -16.233], [-5.781, 4.996, -16.166], [-8.486, 9.008, -16.113], [-0.281, 3.036, -16.078], [1.879, 6.78, -16.036], [-4.835, 2.724, -16.036], [-7.419, 6.856, -15.978], [-5.544, 11.084, -15.964], [-3.0, 7.073, -15.879], [-3.48, 4.56, -15.088], [-7.27, 3.333, -15.099], [-8.615, 5.238, -15.078], [-9.916, 7.268, -15.058], [-6.141, 8.718, -15.038], [-0.765, 0.617, -15.032], [-0.57, 7.337, -15.03], [-2.283, 2.543, -14.993], [-7.448, 10.716, -14.901], [0.757, 5.128, -14.906], [-2.099, 9.152, -14.863], [-5.009, 6.718, -14.832], [-4.448, 9.779, -14.11], [-10.464, 4.603, -14.128], [-5.379, 3.867, -14.099], [1.37, 7.955, -14.076], [-1.196, 4.189, -14.071], [-2.238, 6.146, -14.031], [0.285, 2.409, -13.993], [-6.786, 5.611, -13.834], [2.756, 6.09, -13.835], [-4.114, 1.756, -13.835], [-8.019, 7.929, -13.658], [-3.474, 7.891, -13.219], [-8.537, 4.022, -12.796], [-3.191, 4.011, -12.667], [-0.959, 7.903, -12.623], [4.009, 8.038, -12.595], [-0.352, 4.119, -12.032], [-7.827, 6.127, -11.595], [-4.039, 9.787, -11.572], [-8.254, 9.857, -11.513], [-3.842, 6.14, -11.471], [-4.0, 1.994, -11.393], [-0.006, 1.942, -11.018], [-0.017, 6.233, -11.008], [-6.104, 9.898, -10.178], [-5.898, 6.062, -10.079], [-6.065, 2.066, -10.033], [-9.844, 5.99, -9.998], [2.054, 6.044, -9.804], [-2.09, 6.093, -9.767], [-2.084, 1.951, -9.778], [-9.972, 3.909, -8.675], [-6.02, 4.063, -8.614], [-6.037, 8.02, -8.588], [-9.999, 7.972, -8.518], [-2.043, 8.152, -8.476], [-2.072, 4.018, -8.452], [2.026, 8.008, -8.371], [-8.018, 3.993, -7.163], [-11.941, 4.005, -7.113], [0.0, 3.979, -7.107], [-4.06, 8.084, -7.102], [-8.002, 8.008, -7.097], [-4.076, 4.028, -7.075], [-0.035, 8.035, -7.044], [0.019, 1.987, -5.682], [-0.006, 5.995, -5.684], [-8.028, 5.991, -5.701], [-8.008, 10.026, -5.69], [-4.023, 2.023, -5.658], [-4.029, 6.054, -5.691], [-4.018, 10.063, -5.675], [-6.021, 10.034, -4.257], [-10.034, 6.021, -4.257], [-6.021, 2.007, -4.257], [-6.021, 6.021, -4.257], [2.007, 6.021, -4.257], [-2.007, 2.007, -4.257], [-2.007, 6.021, -4.257], [-10.034, 4.014, -2.838], [2.007, 4.014, -2.838], [-6.021, 4.014, -2.838], [-6.021, 8.028, -2.838], [2.007, 8.028, -2.838], [-2.007, 4.014, -2.838], [-2.007, 8.028, -2.838], [-4.014, 8.028, -1.419], [-8.028, 4.014, -1.419], [0.0, 8.028, -1.419], [-4.014, 4.014, -1.419], [-8.028, 8.028, -1.419], [0.0, 0.0, -1.419], [0.0, 4.014, -1.419], [-4.014, 10.034, 0.0], [-8.028, 6.021, 0.0], [-4.014, 2.007, 0.0], [-4.014, 6.021, 0.0], [-8.028, 10.034, 0.0], [0.0, 2.007, 0.0], [0.0, 6.021, 0.0], [-2.007, 6.021, 1.419], [-6.021, 2.007, 1.419], [2.007, 6.021, 1.419], [-2.007, 2.007, 1.419], [-6.021, 6.021, 1.419], [-6.021, 10.034, 1.419], [-10.034, 6.021, 1.419], [-2.007, 8.028, 2.838], [-6.021, 4.014, 2.838], [2.007, 8.028, 2.838], [-2.007, 4.014, 2.838], [-6.021, 8.028, 2.838], [-10.034, 4.014, 2.838], [2.007, 4.014, 2.838], [0.0, 4.014, 4.257], [0.0, 8.028, 4.257], [-8.028, 8.028, 4.257], [0.0, 0.0, 4.257], [-4.014, 4.014, 4.257], [-4.014, 8.028, 4.257], [-8.028, 4.014, 4.257], [-0.027, 6.063, 5.638], [-4.098, 1.979, 5.652], [-7.912, 10.069, 5.775], [0.057, 1.971, 5.649], [-4.026, 6.061, 5.672], [-4.141, 9.994, 5.781], [-7.967, 6.0, 5.689], [-2.022, 1.902, 6.911], [2.009, 6.169, 6.966], [-2.026, 6.163, 7.053], [-9.971, 5.919, 7.066], [-2.108, 9.93, 7.102], [-5.976, 6.094, 7.147], [-6.01, 10.014, 7.497], [-1.961, 4.008, 8.105], [-9.999, 8.075, 8.136], [-5.871, 3.95, 8.346], [1.92, 8.096, 8.496], [-2.147, 8.025, 8.719], [-9.87, 4.179, 8.887], [-6.371, 7.745, 9.022], [-0.021, 4.063, 9.428], [-3.711, 3.494, 9.576], [-8.059, 11.948, 9.956], [-0.027, 8.651, 10.09], [-4.283, 8.287, 10.133], [-7.135, 4.7, 10.293], [-6.082, 10.084, 10.278], [-9.635, 8.836, 10.347], [-5.767, 2.623, 10.53], [-9.305, 4.431, 11.246], [-2.158, 7.944, 11.236], [-6.013, 6.725, 11.332], [-4.001, 10.449, 11.402], [-0.94, 6.065, 11.493], [-10.538, 6.344, 11.552], [-3.358, 2.414, 11.586], [0.411, 4.254, 11.577], [-8.629, 10.47, 11.637], [-7.34, 8.572, 11.638], [-4.813, 4.462, 11.633], [2.073, 8.572, 11.738], [0.136, 0.808, 12.419], [-1.397, 3.216, 12.444], [-7.823, 5.797, 12.457], [-6.602, 11.021, 12.458], [-3.997, 7.172, 12.442], [-1.228, 9.7, 12.497], [-2.812, 5.078, 12.484], [0.127, 7.85, 12.537], [-5.377, 9.003, 12.556], [1.481, 5.899, 12.576], [-9.271, 7.941, 12.582], [-6.66, 3.73, 12.647], [-3.146, 9.363, 13.462], [-9.753, 5.423, 13.545], [-5.285, 5.623, 13.527], [-0.448, 5.387, 13.601], [-2.555, 1.633, 13.713], [-8.77, 3.169, 13.694], [0.568, 3.112, 13.71], [-7.892, 9.628, 13.746], [-2.063, 7.177, 13.678], [-6.941, 7.436, 13.73], [-4.258, 3.413, 13.744], [2.474, 7.472, 13.797], [-7.446, 5.094, 14.631], [-0.79, 9.127, 14.649], [-7.128, 11.73, 14.655], [-4.504, 7.703, 14.635], [-1.839, 3.727, 14.671], [1.903, 5.129, 14.686], [-9.051, 7.153, 14.766], [0.315, 7.144, 14.773], [-6.365, 3.071, 14.771], [-0.561, 1.421, 14.752], [-3.298, 5.485, 14.725], [-5.921, 9.471, 14.79], [0.119, 4.181, 15.736], [-2.557, 8.175, 15.725], [-9.224, 4.193, 15.738], [-3.504, 2.569, 15.768], [-6.173, 6.581, 15.746], [3.226, 6.582, 15.786], [-10.699, 5.97, 15.846], [-1.374, 5.981, 15.845], [-4.008, 9.972, 15.834], [1.614, 8.579, 15.918], [-5.092, 4.57, 15.861], [-7.745, 8.563, 15.921], [1.085, 6.256, 16.792], [-5.613, 2.224, 16.787], [-8.276, 6.254, 16.774], [-1.116, 2.508, 16.786], [-3.799, 6.511, 16.775], [-6.456, 10.537, 16.8], [-9.951, 8.069, 16.987], [-0.589, 8.055, 16.991], [-7.268, 4.041, 16.99], [-0.087, 0.311, 17.027], [-2.789, 4.319, 17.012], [-5.445, 8.333, 17.022], [-8.628, 10.019, 17.956], [-3.29, 1.96, 17.93], [-5.965, 6.01, 17.93], [-0.371, 4.639, 17.887], [-3.052, 8.611, 17.909], [-9.731, 4.616, 17.905], [-7.536, 8.001, 18.082], [1.822, 7.966, 18.094], [-4.932, 3.974, 18.04], [0.845, 2.355, 18.013], [-1.851, 6.392, 18.036], [-4.493, 10.372, 18.008], [1.61, 5.119, 19.006], [-1.1, 9.095, 18.997], [-7.78, 5.121, 18.968], [-2.007, 3.429, 19.012], [-4.688, 7.489, 19.042], [-7.377, 11.511, 19.063]]}, "structure_relaxed_in_r2scan": {"lattice_angstrom": [[4.014, 8.028, 0.0], [-12.041, 4.014, 0.0], [-1.028, 2.223, 36.334]], "species": ["Co", "Co", "Co", "Co", "Co", "Co", "Co", "Co", "Co", "Co", "Co", "Co", "Co", "Co", "Co", "Co", "Co", "Co", "Co", "Co", "Si", "Co", "Co", "Co", "Co", "Si", "Si", "Si", "Si", "Si", "Si", "Co", "Si", "Si", "Co", "Si", "Si", "Co", "Co", "Co", "Al", "Co", "Al", "Al", "Al", "Al", "Al", "As", "As", "As", "As", "As", "As", "As", "Al", "Al", "Al", "Al", "Al", "Al", "Al", "As", "As", "As", "As", "As", "As", "As", "Al", "Al", "Al", "Al", "Al", "Al", "Al", "As", "As", "As", "As", "As", "As", "As", "Al", "Al", "Al", "Al", "Al", "Al", "Al", "As", "As", "As", "As", "As", "As", "As", "Al", "Al", "Al", "Al", "Al", "Al", "Al", "As", "As", "As", "As", "As", "As", "As", "Al", "Al", "Al", "Al", "Al", "Al", "Al", "As", "As", "As", "As", "As", "As", "As", "Al", "Al", "Al", "Al", "Al", "Al", "Al", "As", "As", "As", "As", "As", "As", "As", "Al", "Al", "Al", "Al", "Al", "Al", "Al", "As", "As", "As", "As", "As", "As", "As", "Al", "Al", "Al", "Al", "Al", "Al", "Co", "Al", "Co", "Co", "Co", "Co", "Si", "Si", "Si", "Co", "Co", "Co", "Si", "Si", "Si", "Co", "Si", "Si", "Si", "Si", "Si", "Co", "Co", "Co", "Si", "Co", "Co", "Co", "Co", "Co", "Co", "Co", "Co", "Co", "Co", "Co", "Co", "Co", "Co", "Co", "Co", "Co", "Co", "Co", "Co", "Si", "Si", "Si", "Si", "Si", "Si", "Si", "Si", "Si", "Si", "Si", "Si", "Co", "Co", "Co", "Co", "Co", "Co", "Co", "Co", "Co", "Co", "Co", "Co", "Co", "Co", "Co", "Co", "Co", "Co", "Co", "Co", "Co", "Co", "Co", "Co", "Si", "Si", "Si", "Si", "Si", "Si", "Si", "Si", "Si", "Si", "Si", "Si"], "cartesian_positions_angstrom": [[-8.201, 4.694, -17.214], [1.136, 4.68, -17.149], [-2.611, 3.246, -17.143], [-7.918, 11.271, -17.078], [-1.539, 8.642, -17.113], [-5.241, 7.295, -17.121], [-10.672, 5.218, -16.371], [-3.943, 9.221, -16.293], [-1.287, 5.226, -16.277], [0.854, 8.937, -16.227], [-5.787, 4.973, -16.187], [-8.496, 8.976, -16.083], [-0.261, 3.028, -16.097], [1.907, 6.789, -16.05], [-4.814, 2.718, -16.057], [-7.407, 6.846, -16.008], [-5.52, 11.056, -15.961], [-2.952, 7.025, -15.986], [-3.473, 4.575, -15.098], [-7.26, 3.331, -15.064], [-8.608, 5.214, -15.088], [-9.893, 7.244, -15.034], [-6.125, 8.655, -14.96], [-0.76, 0.621, -15.023], [-0.535, 7.256, -15.023], [-2.26, 2.538, -14.974], [-7.416, 10.708, -14.858], [0.803, 5.093, -14.907], [-2.085, 9.113, -14.848], [-4.938, 6.706, -14.884], [-4.424, 9.749, -14.09], [-10.468, 4.652, -14.114], [-5.374, 3.887, -14.112], [1.372, 7.971, -14.068], [-1.194, 4.24, -14.063], [-2.3, 6.186, -14.039], [0.275, 2.434, -14.003], [-6.771, 5.684, -13.817], [2.721, 6.098, -13.824], [-4.109, 1.742, -13.835], [-8.047, 7.966, -13.594], [-3.495, 7.882, -13.136], [-8.544, 4.034, -12.801], [-3.216, 4.017, -12.672], [-0.981, 7.906, -12.626], [4.027, 8.045, -12.579], [-0.343, 4.114, -12.03], [-7.881, 6.157, -11.578], [-4.038, 9.832, -11.542], [-8.231, 9.854, -11.502], [-3.878, 6.123, -11.452], [-3.996, 1.993, -11.386], [-0.015, 1.942, -10.999], [-0.024, 6.238, -11.013], [-6.098, 9.924, -10.165], [-5.932, 6.067, -10.075], [-6.064, 2.09, -10.04], [-9.853, 6.003, -9.978], [2.056, 6.044, -9.818], [-2.102, 6.089, -9.766], [-2.102, 1.95, -9.778], [-9.975, 3.922, -8.652], [-6.023, 4.072, -8.593], [-6.038, 8.03, -8.578], [-10.008, 7.986, -8.504], [-2.038, 8.161, -8.48], [-2.075, 4.014, -8.44], [2.026, 8.007, -8.37], [-8.022, 3.998, -7.155], [-11.944, 4.014, -7.112], [-0.003, 3.982, -7.104], [-4.056, 8.086, -7.108], [-8.004, 8.016, -7.099], [-4.077, 4.032, -7.072], [-0.037, 8.035, -7.051], [0.016, 1.992, -5.67], [-0.008, 5.999, -5.677], [-8.029, 5.998, -5.692], [-8.011, 10.031, -5.681], [-4.024, 2.022, -5.654], [-4.027, 6.059, -5.683], [-4.017, 10.064, -5.666], [-6.021, 10.034, -4.257], [-10.034, 6.021, -4.257], [-6.021, 2.007, -4.257], [-6.021, 6.021, -4.257], [2.007, 6.021, -4.257], [-2.007, 2.007, -4.257], [-2.007, 6.021, -4.257], [-10.034, 4.014, -2.838], [2.007, 4.014, -2.838], [-6.021, 4.014, -2.838], [-6.021, 8.028, -2.838], [2.007, 8.028, -2.838], [-2.007, 4.014, -2.838], [-2.007, 8.028, -2.838], [-4.014, 8.028, -1.419], [-8.028, 4.014, -1.419], [0.0, 8.028, -1.419], [-4.014, 4.014, -1.419], [-8.028, 8.028, -1.419], [0.0, 0.0, -1.419], [0.0, 4.014, -1.419], [-4.014, 10.034, 0.0], [-8.028, 6.021, 0.0], [-4.014, 2.007, 0.0], [-4.014, 6.021, 0.0], [-8.028, 10.034, 0.0], [0.0, 2.007, 0.0], [0.0, 6.021, 0.0], [-2.007, 6.021, 1.419], [-6.021, 2.007, 1.419], [2.007, 6.021, 1.419], [-2.007, 2.007, 1.419], [-6.021, 6.021, 1.419], [-6.021, 10.034, 1.419], [-10.034, 6.021, 1.419], [-2.007, 8.028, 2.838], [-6.021, 4.014, 2.838], [2.007, 8.028, 2.838], [-2.007, 4.014, 2.838], [-6.021, 8.028, 2.838], [-10.034, 4.014, 2.838], [2.007, 4.014, 2.838], [0.0, 4.014, 4.257], [0.0, 8.028, 4.257], [-8.028, 8.028, 4.257], [0.0, 0.0, 4.257], [-4.014, 4.014, 4.257], [-4.014, 8.028, 4.257], [-8.028, 4.014, 4.257], [-0.022, 6.055, 5.626], [-4.105, 1.981, 5.639], [-7.905, 10.059, 5.761], [0.063, 1.97, 5.644], [-4.021, 6.055, 5.658], [-4.158, 9.994, 5.759], [-7.972, 6.0, 5.677], [-2.024, 1.893, 6.898], [2.01, 6.147, 6.958], [-2.017, 6.142, 7.045], [-9.97, 5.897, 7.075], [-2.122, 9.917, 7.079], [-5.977, 6.077, 7.124], [-6.013, 9.994, 7.509], [-1.97, 3.989, 8.1], [-9.993, 8.057, 8.14], [-5.898, 3.939, 8.309], [1.898, 8.081, 8.478], [-2.131, 8.008, 8.673], [-9.866, 4.173, 8.888], [-6.333, 7.72, 8.979], [-0.027, 3.975, 9.436], [-3.768, 3.468, 9.525], [-8.07, 11.952, 9.922], [-0.038, 8.654, 10.082], [-4.23, 8.309, 10.083], [-7.103, 4.742, 10.276], [-6.089, 10.086, 10.227], [-9.612, 8.836, 10.347], [-5.818, 2.577, 10.523], [-9.273, 4.441, 11.248], [-2.13, 7.848, 11.18], [-5.997, 6.741, 11.265], [-4.045, 10.445, 11.394], [-0.938, 6.002, 11.464], [-10.516, 6.33, 11.536], [-3.339, 2.432, 11.544], [0.437, 4.225, 11.562], [-8.616, 10.502, 11.606], [-7.342, 8.566, 11.617], [-4.824, 4.426, 11.628], [2.062, 8.52, 11.697], [0.11, 0.84, 12.42], [-1.42, 3.299, 12.412], [-7.835, 5.851, 12.431], [-6.61, 11.06, 12.458], [-4.011, 7.224, 12.431], [-1.215, 9.671, 12.472], [-2.865, 5.145, 12.459], [0.121, 7.812, 12.518], [-5.427, 9.031, 12.574], [1.493, 5.903, 12.546], [-9.262, 7.907, 12.574], [-6.709, 3.748, 12.609], [-3.165, 9.359, 13.448], [-9.777, 5.406, 13.556], [-5.299, 5.622, 13.515], [-0.46, 5.372, 13.594], [-2.546, 1.614, 13.682], [-8.77, 3.181, 13.713], [0.571, 3.132, 13.725], [-7.902, 9.61, 13.736], [-2.046, 7.205, 13.692], [-6.927, 7.446, 13.737], [-4.243, 3.433, 13.724], [2.492, 7.476, 13.792], [-7.452, 5.125, 14.611], [-0.761, 9.16, 14.634], [-7.135, 11.732, 14.663], [-4.497, 7.701, 14.644], [-1.829, 3.729, 14.664], [1.893, 5.145, 14.666], [-9.065, 7.161, 14.782], [0.317, 7.159, 14.779], [-6.37, 3.096, 14.762], [-0.558, 1.423, 14.795], [-3.296, 5.489, 14.734], [-5.919, 9.475, 14.818], [0.113, 4.194, 15.768], [-2.553, 8.194, 15.734], [-9.234, 4.206, 15.761], [-3.506, 2.583, 15.792], [-6.184, 6.587, 15.772], [3.202, 6.594, 15.821], [-10.704, 5.977, 15.88], [-1.373, 5.989, 15.854], [-4.002, 9.974, 15.851], [1.607, 8.597, 15.945], [-5.1, 4.588, 15.863], [-7.766, 8.583, 15.933], [1.074, 6.274, 16.833], [-5.626, 2.243, 16.811], [-8.296, 6.257, 16.802], [-1.112, 2.498, 16.836], [-3.806, 6.504, 16.808], [-6.461, 10.531, 16.837], [-9.943, 8.106, 17.009], [-0.577, 8.094, 16.99], [-7.265, 4.076, 16.998], [-0.066, 0.317, 17.073], [-2.762, 4.334, 17.032], [-5.425, 8.348, 17.025], [-8.609, 10.026, 18.011], [-3.275, 1.983, 17.964], [-5.962, 6.009, 17.96], [-0.362, 4.667, 17.927], [-3.02, 8.628, 17.936], [-9.713, 4.625, 17.964], [-7.507, 8.008, 18.096], [1.844, 7.991, 18.135], [-4.9, 3.992, 18.061], [0.87, 2.357, 18.057], [-1.835, 6.408, 18.056], [-4.471, 10.39, 18.047], [1.596, 5.158, 19.063], [-1.086, 9.131, 19.028], [-7.783, 5.144, 19.036], [-2.009, 3.458, 19.07], [-4.691, 7.493, 19.056], [-7.381, 11.518, 19.167]]}}, {"contact_face": "(010)", "contact_strains_percent": [0.9, -5.5], "area_angstrom2": 96.7, "formula": "Al49As44Co84Si42", "electron_barrier_eV": 1.25, "hole_barrier_eV": 0.74, "interface_energy_J_per_m2": 1.53, "rough_electron_barriers_at_the_semiconductors_upper_and_lower_faces_from_the_field_in_its_middle_eV": [1.09, 1.41], "k_mesh": [4, 2, 1], "largest_force_eV_per_angstrom": 1.022, "relaxation_settled": false, "thickest_mixed_layer_angstrom": 0.0, "contact_atoms": 126, "contact_atoms_over_3.6_angstrom_from_the_semiconductors": 90, "structure_from_the_learned_potential": {"lattice_angstrom": [[8.028, 0.0, 0.0], [0.0, 12.041, 0.0], [-0.085, 2.119, 35.604]], "species": ["Co", "Co", "Co", "Co", "Co", "Co", "Co", "Co", "Co", "Si", "Si", "Si", "Co", "Co", "Si", "Si", "Si", "Co", "Co", "Co", "Co", "Co", "Si", "Co", "Si", "Co", "Si", "Si", "Co", "Co", "Si", "Co", "Si", "Co", "Co", "Co", "As", "As", "Al", "Al", "Al", "Al", "Al", "Al", "As", "As", "As", "As", "As", "As", "Al", "Al", "Al", "Al", "Al", "Al", "As", "As", "As", "As", "As", "As", "Al", "Al", "Al", "Al", "Al", "Al", "As", "As", "As", "As", "As", "As", "Al", "Al", "Al", "Al", "Al", "Al", "As", "As", "As", "As", "As", "As", "Al", "Al", "Al", "Al", "Al", "Al", "As", "As", "As", "As", "As", "As", "Al", "Al", "Al", "Al", "Al", "Al", "As", "As", "As", "As", "As", "As", "Al", "Al", "Al", "Al", "Al", "Al", "As", "As", "As", "As", "As", "As", "Al", "Al", "Al", "Al", "Al", "Al", "Al", "Co", "Si", "Si", "Co", "Co", "Co", "Si", "Si", "Si", "Co", "Co", "Co", "Si", "Co", "Co", "Co", "Co", "Co", "Co", "Si", "Si", "Si", "Co", "Si", "Si", "Co", "Co", "Si", "Co", "Co", "Co", "Co", "Co", "Co", "Co", "Co", "Co", "Co", "Co", "Si", "Si", "Si", "Co", "Co", "Co", "Co", "Co", "Co", "Co", "Co", "Co", "Si", "Si", "Si", "Co", "Co", "Co", "Co", "Co", "Co", "Si", "Si", "Si", "Si", "Si", "Si", "Co", "Co", "Co", "Co", "Co", "Co", "Co", "Co", "Co", "Si", "Si", "Si", "Co", "Co", "Co", "Co", "Co", "Co", "Co", "Co", "Co", "Si", "Si", "Si"], "cartesian_positions_angstrom": [[7.808, 5.874, -14.111], [1.681, 11.433, -14.113], [7.055, 3.392, -14.082], [2.45, 1.85, -14.072], [4.46, 7.349, -14.058], [5.124, 9.868, -14.054], [1.274, 7.892, -14.03], [6.637, 11.885, -14.022], [3.932, 3.858, -13.995], [5.594, 5.359, -14.01], [0.232, 1.416, -13.988], [7.969, 10.027, -13.984], [6.783, 8.108, -13.966], [1.407, 4.079, -13.955], [2.65, 6.035, -13.951], [5.236, 2.008, -13.925], [2.935, 9.457, -13.923], [4.07, 0.038, -13.906], [1.312, 5.942, -12.181], [6.496, 6.348, -12.171], [1.339, 9.841, -12.17], [6.666, 1.837, -12.163], [2.51, 0.137, -12.14], [2.845, 7.962, -12.114], [7.808, 4.274, -12.123], [6.656, 9.942, -12.112], [5.131, 8.214, -12.097], [5.463, 11.966, -12.096], [0.221, 11.998, -12.054], [5.556, 4.012, -12.054], [0.161, 7.887, -12.058], [1.223, 2.335, -12.048], [2.797, 3.981, -12.044], [3.996, 5.873, -11.964], [3.929, 1.944, -11.949], [3.983, 10.273, -11.844], [0.023, 10.44, -10.371], [8.02, 1.476, -10.345], [2.428, 6.044, -10.077], [5.547, 5.972, -10.051], [5.469, 2.017, -10.023], [2.526, 9.976, -9.957], [2.514, 2.064, -9.916], [5.476, 10.043, -9.902], [5.954, 4.011, -8.584], [5.915, 7.978, -8.548], [2.099, 7.984, -8.539], [2.11, 4.08, -8.527], [2.148, 12.04, -8.481], [5.86, 0.019, -8.47], [8.025, 0.009, -7.197], [8.014, 8.022, -7.2], [0.016, 4.012, -7.198], [4.035, 4.039, -7.057], [4.014, 7.997, -7.037], [4.001, 0.003, -6.948], [4.017, 2.043, -5.627], [4.02, 6.013, -5.625], [4.011, 10.003, -5.625], [8.027, 2.013, -5.73], [8.024, 6.018, -5.732], [8.025, 10.032, -5.738], [6.021, 10.034, -4.257], [6.021, 2.007, -4.257], [6.021, 6.021, -4.257], [2.007, 10.034, -4.257], [2.007, 2.007, -4.257], [2.007, 6.021, -4.257], [6.021, 0.0, -2.838], [6.021, 4.014, -2.838], [6.021, 8.028, -2.838], [2.007, 12.041, -2.838], [2.007, 4.014, -2.838], [2.007, 8.028, -2.838], [0.0, 8.028, -1.419], [0.0, 0.0, -1.419], [0.0, 4.014, -1.419], [4.014, 8.028, -1.419], [4.014, 0.0, -1.419], [4.014, 4.014, -1.419], [0.0, 10.034, 0.0], [0.0, 2.007, 0.0], [0.0, 6.021, 0.0], [4.014, 10.034, 0.0], [4.014, 2.007, 0.0], [4.014, 6.021, 0.0], [2.007, 6.021, 1.419], [2.007, 10.034, 1.419], [2.007, 2.007, 1.419], [6.021, 6.021, 1.419], [6.021, 10.034, 1.419], [6.021, 2.007, 1.419], [2.007, 8.028, 2.838], [2.007, 0.0, 2.838], [2.007, 4.014, 2.838], [6.021, 8.028, 2.838], [6.021, 0.0, 2.838], [6.021, 4.014, 2.838], [4.014, 4.014, 4.257], [4.014, 8.028, 4.257], [4.014, 0.0, 4.257], [8.028, 4.014, 4.257], [8.028, 8.028, 4.257], [8.028, 0.0, 4.257], [4.063, 6.006, 5.692], [3.96, 10.053, 5.698], [4.03, 2.002, 5.693], [8.131, 6.001, 5.637], [7.913, 10.054, 5.644], [8.023, 2.006, 5.738], [6.141, 5.894, 7.014], [1.879, 10.155, 7.023], [2.061, 5.926, 7.13], [5.955, 10.143, 7.146], [2.053, 2.09, 7.145], [5.986, 1.92, 7.19], [1.836, 8.088, 8.308], [6.132, 7.964, 8.288], [1.801, 0.057, 8.519], [6.246, 3.97, 8.55], [2.236, 4.048, 8.678], [5.831, 11.999, 8.76], [7.973, 8.123, 10.023], [0.188, 3.608, 10.09], [7.927, 0.456, 10.135], [3.602, 11.7, 10.126], [4.434, 4.403, 10.122], [5.204, 7.448, 10.372], [2.708, 8.64, 10.411], [0.051, 2.066, 11.931], [0.074, 10.099, 12.065], [7.683, 6.264, 12.11], [2.851, 10.211, 12.069], [6.58, 8.401, 12.071], [5.38, 5.976, 12.112], [5.382, 2.05, 12.126], [2.3, 2.325, 12.12], [2.744, 6.03, 12.143], [1.183, 8.042, 12.171], [6.596, 3.949, 12.235], [1.23, 11.999, 12.202], [5.083, 10.303, 12.216], [6.578, 0.026, 12.21], [1.057, 4.427, 12.19], [3.941, 7.978, 12.263], [3.713, 0.51, 12.274], [3.871, 3.995, 12.297], [6.668, 10.167, 13.991], [5.506, 7.552, 14.017], [7.899, 0.06, 14.014], [2.521, 8.097, 14.04], [1.314, 6.186, 14.019], [0.122, 3.516, 14.05], [5.238, 4.109, 14.062], [1.218, 9.96, 14.048], [6.58, 1.929, 14.069], [2.793, 11.548, 14.112], [4.0, 2.195, 14.091], [1.612, 1.525, 14.139], [6.979, 5.542, 14.155], [3.871, 5.976, 14.113], [4.248, 9.548, 14.187], [5.032, 11.993, 14.169], [7.717, 7.97, 14.175], [2.346, 3.964, 14.174], [0.712, 4.599, 15.972], [3.4, 0.581, 15.998], [6.068, 8.61, 15.965], [2.572, 5.843, 15.942], [5.279, 1.813, 15.931], [7.944, 9.846, 15.918], [3.812, 7.783, 15.96], [6.49, 3.765, 15.948], [1.137, 11.789, 15.935], [2.804, 10.063, 16.041], [5.487, 6.056, 16.007], [0.137, 2.031, 16.012], [1.355, 8.076, 15.966], [4.024, 4.082, 15.972], [6.716, 0.035, 15.945], [7.685, 6.62, 16.015], [2.338, 2.605, 16.003], [5.009, 10.635, 16.015], [3.796, 5.983, 17.842], [6.465, 1.977, 17.838], [1.124, 9.997, 17.841], [1.331, 6.292, 17.846], [4.009, 2.277, 17.842], [6.688, 10.305, 17.833], [5.489, 7.454, 17.841], [0.136, 3.444, 17.836], [2.82, 11.461, 17.869], [2.574, 8.226, 17.846], [5.246, 4.211, 17.845], [7.918, 0.205, 17.834], [2.325, 4.034, 17.841], [5.006, 12.061, 17.846], [7.679, 8.05, 17.842], [4.421, 9.47, 17.857], [7.093, 5.452, 17.847], [1.75, 1.433, 17.836], [0.714, 4.599, 19.708], [3.394, 0.584, 19.728], [6.07, 8.613, 19.703], [2.585, 5.829, 19.747], [5.254, 1.826, 19.749], [7.937, 9.848, 19.732], [3.814, 7.77, 19.735], [6.478, 3.767, 19.744], [1.136, 11.795, 19.714], [2.824, 10.062, 19.72], [5.481, 6.039, 19.672], [0.126, 2.039, 19.645], [1.364, 8.08, 19.724], [4.028, 4.052, 19.731], [6.694, 0.06, 19.713], [7.686, 6.624, 19.677], [2.327, 2.61, 19.671], [5.014, 10.634, 19.699]]}, "structure_relaxed_in_r2scan": {"lattice_angstrom": [[8.028, 0.0, 0.0], [0.0, 12.041, 0.0], [-0.059, 2.074, 35.784]], "species": ["Co", "Co", "Co", "Co", "Co", "Co", "Co", "Co", "Co", "Si", "Si", "Si", "Co", "Co", "Si", "Si", "Si", "Co", "Co", "Co", "Co", "Co", "Si", "Co", "Si", "Co", "Si", "Si", "Co", "Co", "Si", "Co", "Si", "Co", "Co", "Co", "As", "As", "Al", "Al", "Al", "Al", "Al", "Al", "As", "As", "As", "As", "As", "As", "Al", "Al", "Al", "Al", "Al", "Al", "As", "As", "As", "As", "As", "As", "Al", "Al", "Al", "Al", "Al", "Al", "As", "As", "As", "As", "As", "As", "Al", "Al", "Al", "Al", "Al", "Al", "As", "As", "As", "As", "As", "As", "Al", "Al", "Al", "Al", "Al", "Al", "As", "As", "As", "As", "As", "As", "Al", "Al", "Al", "Al", "Al", "Al", "As", "As", "As", "As", "As", "As", "Al", "Al", "Al", "Al", "Al", "Al", "As", "As", "As", "As", "As", "As", "Al", "Al", "Al", "Al", "Al", "Al", "Al", "Co", "Si", "Si", "Co", "Co", "Co", "Si", "Si", "Si", "Co", "Co", "Co", "Si", "Co", "Co", "Co", "Co", "Co", "Co", "Si", "Si", "Si", "Co", "Si", "Si", "Co", "Co", "Si", "Co", "Co", "Co", "Co", "Co", "Co", "Co", "Co", "Co", "Co", "Co", "Si", "Si", "Si", "Co", "Co", "Co", "Co", "Co", "Co", "Co", "Co", "Co", "Si", "Si", "Si", "Co", "Co", "Co", "Co", "Co", "Co", "Si", "Si", "Si", "Si", "Si", "Si", "Co", "Co", "Co", "Co", "Co", "Co", "Co", "Co", "Co", "Si", "Si", "Si", "Co", "Co", "Co", "Co", "Co", "Co", "Co", "Co", "Co", "Si", "Si", "Si"], "cartesian_positions_angstrom": [[7.845, 5.907, -14.165], [1.542, 11.52, -14.186], [6.952, 3.482, -14.156], [2.504, 1.89, -14.076], [4.385, 7.417, -14.177], [5.168, 9.913, -14.106], [1.257, 7.94, -14.071], [6.711, 11.908, -14.027], [3.933, 3.908, -14.117], [5.579, 5.472, -14.037], [0.236, 1.554, -13.99], [7.948, 9.969, -14.042], [6.739, 8.074, -14.023], [1.397, 4.07, -13.993], [2.62, 6.031, -13.982], [5.218, 2.001, -13.965], [2.918, 9.561, -13.98], [4.034, 0.02, -13.966], [1.303, 5.953, -12.178], [6.571, 6.265, -12.124], [1.38, 9.882, -12.204], [6.68, 1.874, -12.182], [2.509, 0.116, -12.186], [2.911, 8.013, -12.248], [7.816, 4.241, -12.183], [6.67, 9.929, -12.145], [5.189, 8.174, -12.173], [5.453, 11.97, -12.135], [0.206, 12.041, -12.075], [5.463, 3.988, -12.129], [0.061, 7.922, -12.131], [1.264, 2.383, -12.024], [2.844, 3.996, -12.131], [4.019, 5.934, -11.919], [3.945, 1.896, -11.939], [4.001, 10.256, -11.828], [0.04, 10.432, -10.375], [8.036, 1.525, -10.319], [2.402, 6.025, -10.028], [5.567, 5.962, -10.005], [5.488, 1.996, -9.987], [2.528, 9.982, -9.914], [2.541, 2.055, -9.915], [5.498, 10.031, -9.915], [5.954, 3.999, -8.521], [5.935, 7.977, -8.538], [2.082, 7.981, -8.461], [2.094, 4.06, -8.508], [2.134, 12.042, -8.468], [5.873, 0.001, -8.457], [8.022, 0.0, -7.173], [8.015, 8.02, -7.157], [0.004, 4.0, -7.164], [4.026, 4.035, -7.03], [4.024, 7.989, -7.019], [4.004, -0.006, -6.94], [4.012, 2.033, -5.618], [4.02, 6.01, -5.609], [4.014, 9.998, -5.616], [8.029, 2.001, -5.713], [8.023, 6.01, -5.714], [8.022, 10.033, -5.718], [6.021, 10.034, -4.257], [6.021, 2.007, -4.257], [6.021, 6.021, -4.257], [2.007, 10.034, -4.257], [2.007, 2.007, -4.257], [2.007, 6.021, -4.257], [6.021, 0.0, -2.838], [6.021, 4.014, -2.838], [6.021, 8.028, -2.838], [2.007, 12.041, -2.838], [2.007, 4.014, -2.838], [2.007, 8.028, -2.838], [0.0, 8.028, -1.419], [0.0, 0.0, -1.419], [0.0, 4.014, -1.419], [4.014, 8.028, -1.419], [4.014, 0.0, -1.419], [4.014, 4.014, -1.419], [0.0, 10.034, 0.0], [0.0, 2.007, 0.0], [0.0, 6.021, 0.0], [4.014, 10.034, 0.0], [4.014, 2.007, 0.0], [4.014, 6.021, 0.0], [2.007, 6.021, 1.419], [2.007, 10.034, 1.419], [2.007, 2.007, 1.419], [6.021, 6.021, 1.419], [6.021, 10.034, 1.419], [6.021, 2.007, 1.419], [2.007, 8.028, 2.838], [2.007, 0.0, 2.838], [2.007, 4.014, 2.838], [6.021, 8.028, 2.838], [6.021, 0.0, 2.838], [6.021, 4.014, 2.838], [4.014, 4.014, 4.257], [4.014, 8.028, 4.257], [4.014, 0.0, 4.257], [8.028, 4.014, 4.257], [8.028, 8.028, 4.257], [8.028, 0.0, 4.257], [4.054, 6.006, 5.683], [3.97, 10.053, 5.691], [4.043, 2.001, 5.684], [8.137, 6.0, 5.625], [7.919, 10.059, 5.635], [8.025, 2.003, 5.727], [6.139, 5.878, 6.98], [1.889, 10.159, 7.001], [2.06, 5.917, 7.119], [5.965, 10.151, 7.135], [2.06, 2.099, 7.119], [5.998, 1.902, 7.184], [1.828, 8.087, 8.287], [6.169, 7.964, 8.219], [1.831, 0.065, 8.482], [6.265, 3.958, 8.507], [2.266, 4.045, 8.672], [5.807, 11.986, 8.787], [7.97, 8.115, 9.985], [0.193, 3.628, 10.055], [7.956, 0.442, 10.056], [3.558, 11.717, 10.195], [4.479, 4.424, 10.105], [5.233, 7.512, 10.31], [2.718, 8.651, 10.381], [-0.099, 2.052, 11.934], [0.164, 10.045, 12.058], [7.608, 6.302, 12.171], [2.799, 10.238, 12.064], [6.631, 8.435, 11.981], [5.302, 5.956, 12.028], [5.416, 2.053, 12.164], [2.135, 2.414, 12.081], [2.776, 5.99, 12.199], [1.215, 7.924, 12.124], [6.599, 4.013, 12.114], [1.213, 12.031, 12.079], [5.053, 10.204, 12.227], [6.472, -0.025, 12.113], [1.065, 4.502, 12.11], [3.971, 7.981, 12.226], [3.611, 0.731, 12.272], [3.85, 3.874, 12.257], [6.649, 10.121, 13.986], [5.536, 7.65, 13.972], [7.878, -0.009, 13.977], [2.519, 8.022, 14.034], [1.282, 6.134, 14.074], [0.13, 3.599, 14.02], [5.235, 4.027, 14.055], [1.269, 9.948, 14.054], [6.648, 1.927, 14.086], [2.814, 11.597, 14.075], [3.992, 2.166, 14.186], [1.547, 1.528, 14.089], [6.845, 5.57, 14.197], [3.984, 5.968, 14.114], [4.146, 9.571, 14.218], [5.078, 11.999, 14.134], [7.774, 7.976, 14.154], [2.393, 3.98, 14.166], [0.72, 4.586, 15.994], [3.411, 0.569, 16.017], [6.069, 8.609, 15.977], [2.607, 5.857, 15.962], [5.319, 1.827, 15.989], [7.968, 9.872, 15.937], [3.826, 7.806, 16.001], [6.505, 3.791, 16.005], [1.158, 11.823, 15.948], [2.759, 10.062, 16.095], [5.453, 6.055, 16.103], [0.115, 2.033, 16.042], [1.341, 8.069, 15.988], [4.016, 4.08, 16.002], [6.709, 0.025, 15.961], [7.679, 6.606, 16.044], [2.332, 2.586, 16.018], [5.004, 10.63, 16.034], [3.808, 5.969, 17.901], [6.512, 1.934, 17.911], [1.146, 9.965, 17.904], [1.314, 6.248, 17.892], [4.006, 2.242, 17.916], [6.674, 10.263, 17.874], [5.483, 7.51, 17.912], [0.142, 3.485, 17.905], [2.817, 11.505, 17.935], [2.563, 8.168, 17.908], [5.23, 4.174, 17.926], [7.922, 0.139, 17.881], [2.359, 4.026, 17.891], [5.033, 12.056, 17.904], [7.703, 8.041, 17.906], [4.389, 9.498, 17.906], [7.085, 5.459, 17.904], [1.732, 1.452, 17.895], [0.765, 4.571, 19.822], [3.418, 0.58, 19.84], [6.09, 8.62, 19.8], [2.576, 5.912, 19.819], [5.292, 1.866, 19.862], [7.957, 9.888, 19.821], [3.83, 7.819, 19.811], [6.491, 3.806, 19.843], [1.154, 11.829, 19.8], [2.767, 10.057, 19.8], [5.441, 6.052, 19.745], [0.075, 2.037, 19.723], [1.339, 8.081, 19.833], [3.982, 4.091, 19.847], [6.684, 0.04, 19.806], [7.692, 6.578, 19.758], [2.329, 2.59, 19.757], [4.996, 10.616, 19.763]]}}], "notes_on_the_results": {"notes": ["the relaxation of cells 1, 2 and 3 stopped before it had settled, so those values aren't a fully relaxed interface's", "the search could add or remove atoms at the chemical potentials given, as if from a reservoir, and the interface energy includes what that gained; had the two crystals been their only source, with pure elements left over, the same cells would give 1.92 J/m², or less if those elements reacted in turn"]}, "run_times": ["structure search with the learned potential PET-MAD, 3 runs (219 to 279 atoms): 1,284 to 1,427 s each on 16 vCPUs (AMD EPYC).", "r²SCAN relaxation in our DFT code, 3 runs (219 to 279 atoms): 5,212 to 8,917 s each on 60 vCPUs (Intel Xeon).", "r²SCAN single point in our DFT code, 3 runs (219 to 279 atoms): 3,792 to 7,479 s each on 60 vCPUs (Intel Xeon)."]}